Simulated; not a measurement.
{"property": "XPS core-level shifts at a defect", "host": "bixbyite Y₂O₃", "formula": "Y2O3", "space_group": "Ia-3", "defect": "an interstitial H next to an interstitial O", "symbol": "H_i–O_i(-1)", "charge": -1, "series": ["Core-level shifts of the host's atoms around an interstitial guest next to an interstitial O in bixbyite Y₂O₃"], "method": "Every value is calculated by DFT, and not measured, in the plane-wave PAW program VASP 6.6.1. The cell has 160 sites, on a lattice from r²SCAN in our DFT code, with one mean-value k-point, a cutoff of 410 eV and the PAW files H, O and Y_sv. The start is the lowest state of this charge in an earlier search of many sites, shapes and spins, in r²SCAN and HSE06. Its relaxation is in the meta-GGA r²SCAN, as a closed shell. That state's bonds, charges and core levels are used to choose at most three atoms, within 5.5 Å of the defect. On that structure, r²SCAN, the screened hybrid HSE06 and the GGA PBEsol give each one's binding energy as the difference of two total energies (ΔSCF), without and with a whole core hole. Its electron leaves the cell, the valence electrons relax, and the atoms and the other core electrons are held. The hole has no spin, and there is no spin–orbit coupling. Such an energy holds a constant of the PAW file, so only its shift is given, from a reference in the same supercell. Our own code aligns each cell with the perfect one by its far atoms' core levels, and takes out the potential of a charged defect's images, as Kumagai and Oba's point charges (Phys. Rev. B 89, 195205) in the crystal's calculated static permittivity. Bader charges are from critic2, with the smooth valence density summed in the whole density's basins, so they can differ from all-electron ones. The warm-ups start from neutral atoms' density, which in a charged cell draws a harmless warning from VASP's mixer (BRMIX).", "definitions": "A positive shift is to a higher binding energy. It's that between two peaks of one sample, with one Fermi level, in the limit of few defects. A defect that moves the Fermi level also moves all the peaks together, which isn't counted. A charged defect's own potential is counted, with no screening by free carriers or by a nearby defect of the other sign. The initial-state part is from the Kohn–Sham core level in the ground state, and the screening part is the rest, which is negative where the electrons screen the hole better than at the reference. The final state is the one that an SCF with a closed shell reached, and there are no satellites, widths or intensities. Few atoms lie beside a dilute defect, so a shift doesn't show that its peak could be seen. A small v is a vacancy.", "lab_check": "This method missed its lab check, whose mark was a mean miss of 25%. On 36 shifts of a host's atom with one or two known bonds changed, r²SCAN's mean miss was 0.63 eV, or 56% of the measured shifts' mean size (59% in HSE06 and 52% in PBEsol). Of the 34 that were measured at 0.3 eV or more, it gave 33 the right sign and 1 almost no shift, but it gave the smaller shift of Si–H in silicon the wrong sign. All are lines of O, C, Si, Ge or As, so no metal's line was checked, and none was measured at a lone defect in a bulk crystal. They are of the same bond at a surface, at an interface or in a film, where its strain, screening and charge differ. Our shift was too large in 13 of the 14 where our defect was charged (mostly O–H), and too small in 15 of the 22 where it was neutral. On 6 shifts between two forms of a guest, mostly in heavily doped or implanted samples, r²SCAN's mean miss was 2.55 eV (89%), with every sign right. Most of that miss is from two shifts in SiO₂ between forms of opposite charge, which it made about 2.5 times too large.", "known_error": "In our tests in r²SCAN, a cell about twice as large moved 35 shifts at 16 charged defects by a mean 0.02 eV (1.5% of their mean size) and at most 0.08, and 12 shifts at 6 neutral ones by a mean 0.04 eV (6%) and at most 0.15, at a deep defect in silicon. A cutoff of 600 eV with harder PAW files for the light elements moved 20 shifts by a mean 0.01 eV (0.7%). Like atoms' core levels in the perfect cells differ by up to 0.04 eV, and mostly by under 0.01, so a shift of under 0.1 eV means little. Searching 61 defects again, with three times the random moves, found a lower state at 7 of their 183 stable charges (4%).", "notes": ["H has no core level."], "lines": [{"line": "O 1s", "atom": "O1", "which": "an O that is bonded to H, and is part of the defect itself, on no site of O's own or sharing one", "neighbours_in_r²SCAN": "1 H at 1.01 Å, 4 Y at 2.30 to 2.43 Å and 6 O at 2.44 to 2.68 Å", "Bader_charge_in_r²SCAN_e": -1.42, "against": "the line of O in the perfect crystal", "shift_eV": {"r²SCAN": 0.58, "HSE06": 0.58, "PBEsol": 0.54}, "agreement_between_methods": "The three methods agree on the sign. They span 0.04 eV, or 7% of their mean size.", "parts_in_r²SCAN_eV": {"initial_state": -0.03, "screening": 0.61}, "alignment_and_images_included_in_r²SCAN_eV": -0.19, "reference_sites_in_r²SCAN": [{"neighbours": "4 Y at 2.25 to 2.33 Å", "Bader_charge_e": -1.47}]}, {"line": "Y 3d", "atom": "Y4", "which": "the Y whose bonds the defect changes most, or one of several such, which is on or near a site of its own, 2.1 Å from the nearest part of the defect", "neighbours_in_r²SCAN": "1 H at 2.12 Å and 7 O at 2.28 to 2.42 Å", "Bader_charge_in_r²SCAN_e": 2.2, "against": "the line of Y on the same kind of site in the perfect crystal", "shift_eV": {"r²SCAN": -0.21, "HSE06": -0.23, "PBEsol": -0.22}, "shift_from_the_mean_line_of_all_its_sites_eV": {"r²SCAN": -0.24, "HSE06": -0.26, "PBEsol": -0.25}, "agreement_between_methods": "The three methods agree on the sign. They span 0.02 eV, or 9% of their mean size.", "parts_in_r²SCAN_eV": {"initial_state": -0.17, "screening": -0.04}, "alignment_and_images_included_in_r²SCAN_eV": -0.18, "reference_sites_in_r²SCAN": [{"share": 0.25, "neighbours": "6 O at 2.28 Å", "Bader_charge_e": 2.21, "shift_from_the_mean_eV": 0.08}, {"is_this_atom's": true, "share": 0.75, "neighbours": "6 O at 2.25 to 2.33 Å", "Bader_charge_e": 2.2, "shift_from_the_mean_eV": -0.03}]}, {"line": "O 1s", "atom": "O9", "which": "of the O at and around the defect, the one with the largest initial-state shift, which is on or near a site of its own, 2.7 Å from the nearest part of the defect", "neighbours_in_r²SCAN": "4 Y at 2.18 to 2.31 Å and 1 O at 2.65 Å", "Bader_charge_in_r²SCAN_e": -1.44, "against": "the line of O in the perfect crystal", "shift_eV": {"r²SCAN": -0.47, "HSE06": -0.48, "PBEsol": -0.43}, "agreement_between_methods": "The three methods agree on the sign. They span 0.05 eV, or 11% of their mean size.", "parts_in_r²SCAN_eV": {"initial_state": -0.53, "screening": 0.06}, "alignment_and_images_included_in_r²SCAN_eV": -0.18, "reference_sites_in_r²SCAN": [{"neighbours": "4 Y at 2.25 to 2.33 Å", "Bader_charge_e": -1.47}]}], "structure_in_r²SCAN": {"shape": "One O lies between the sites, with 1 H at 1.01 Å, 4 Y at 2.30 to 2.43 Å and 6 O at 2.44 to 2.68 Å. One H lies between the sites, with 1 O at 1.01 Å. Those two atoms are 1.01 Å apart.", "largest_force_eV_per_Å": 0.02, "triplet_above_the_closed_shell_at_this_structure_and_k_point_eV": 4.89, "nearest_and_most_shifted_atoms": {"columns": "atom, x, y and z (Å from the defect's middle), Bader charge (e), and initial-state shift (eV; O 1s and Y 3d) from its own site in the perfect crystal, or for one of the defect's own atoms from its reference", "rows": ["O1 -0.472 0.079 0.162 -1.42 -0.03", "H2 0.472 -0.079 -0.162 +0.61 –", "O3 1.926 0.041 -0.300 -1.44 -0.23", "Y4 0.570 1.740 -1.253 +2.20 -0.17", "Y5 0.955 -1.387 1.472 +2.21 -0.12", "Y6 -1.851 -1.227 -1.131 +2.23 -0.22", "Y7 -1.846 1.208 1.657 +2.23 -0.16", "O8 -0.439 0.101 -2.469 -1.45 -0.50", "O9 -1.020 2.674 0.135 -1.44 -0.53", "O10 -0.569 -0.404 2.772 -1.44 -0.52", "O11 -0.570 -2.573 0.310 -1.45 -0.47", "O12 -3.153 0.173 0.152 -1.45 -0.45", "O13 2.282 -2.839 0.149 -1.47 -0.25", "Y14 3.332 -1.369 -1.249 +2.21 -0.35", "O15 1.913 2.928 0.233 -1.47 -0.19", "O16 2.273 0.131 2.665 -1.47 -0.19", "Y17 -2.015 4.019 -1.265 +2.20 -0.41", "Y18 -2.011 -1.350 4.104 +2.20 -0.43", "Y19 -2.003 -4.028 1.075 +2.19 -0.38"]}, "primitive_cell_Å": ["5.3045 5.3045 5.3045", "5.3045 -5.3045 -5.3045", "-5.3045 5.3045 -5.3045"], "supercell_matrix": [[-1, 1, 0], [0, -1, 1], [1, 2, 1]], "nearest_image_Å": 15}, "run_times": ["r²SCAN relaxation in VASP, with core levels and a triplet's single point (162 atoms): 1,358 s on 16 vCPUs (Intel Xeon).", "r²SCAN relaxation of the perfect cell in VASP, with core levels and Bader charges (160 atoms): 566 s on 16 vCPUs (AMD EPYC).", "r²SCAN single point in VASP, and its Bader charges in critic2, 2 runs (160 to 162 atoms): 386 to 779 s each on 16 vCPUs (AMD EPYC).", "r²SCAN single points without a core hole and with each, in VASP, from a semilocal warm-up, 3 runs (160 to 162 atoms): 897 to 3,636 s each on 16 vCPUs (AMD EPYC).", "HSE06 single point without a core hole, in VASP, from a semilocal warm-up, 2 runs (160 to 162 atoms): 3,569 to 3,844 s each on 16 vCPUs (AMD EPYC).", "HSE06 single point with a core hole, in VASP, from a semilocal warm-up, 6 runs (160 to 162 atoms): 3,004 to 4,140 s each on 16 vCPUs (AMD EPYC, Intel Xeon).", "PBEsol single points without a core hole and with each, in VASP, from a semilocal warm-up, 3 runs (160 to 162 atoms): 494 to 1,552 s each on 16 vCPUs (AMD EPYC).", "PBEsol single point without a core hole, in VASP, from a semilocal warm-up (160 atoms): 256 s on 16 vCPUs (AMD EPYC)."]}